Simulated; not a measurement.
{"formula": "In2AsP", "space_group": "R3m", "property": "lattice thermal conductivity", "of": {"temperature_K": 300}, "method": {"name": "the phonons' Boltzmann equation with three-phonon, four-phonon and isotope scattering, and wave-like tunnelling between branches, on forces from r²SCAN+rVV10", "program": "The DFT code, phono3py 4.13 and FourPhonon 1.3, with our own scripts for the force constants", "known_error": "In our test of r²SCAN near 300 K on 44 crystals that are bonded in three dimensions, it lay typically 13% above single crystals' measured values and 50% above polycrystals', and one in ten was off by a factor of 2."}, "notes": ["As and P are ordered here on sites with like surroundings, over which a real sample may mix them at random. The conductivity is the ordered model's. Scattering by disorder is left out, so the disordered alloy's may be several times lower, above all where it mixes unlike masses.", "The conductivity is a mean over directions, for the perfect lattice as it is at 0 K, whether or not that survives to this temperature.", "The force constants were fitted to the forces in 150 randomly displaced supercells, with Born charges found by perturbation theory with r²SCAN.", "The strongest bonds set the cubic forces' share, which says little of a loosely held atom.", "The carriers' medians are weighted by the heat that each mode carries, and that of the free path needn't be the product of the other two. These medians follow whichever modes still carry the heat, so more scattering can raise them.", "Branches are counted from the lowest at each wavevector.", "The phonons' mesh has 3,249 wavevectors, and a listed mode's share of the heat is that of all its equivalent wavevectors together. The modes nearest Γ also stand for the longer waves that the mesh misses, so their shares, and those of the lowest frequencies, depend on the mesh. The four-phonon rates are sampled at random, so the lifetime and share of a mode that is scattered mostly that way can be far off.", "The grains' walls are taken to scatter every phonon.", "Wavevectors q are in the reciprocal axes of the conventional cell."], "caution": "The crystal's structure or ground state is in some doubt; see the notes after the results.", "values": {"conductivity_W_per_m_K": 32, "conductivity_by_axis_W_per_m_K": {"a": 32, "b": 32, "c": 31}, "isotopically_pure_conductivity_W_per_m_K": 32, "conductivity_in_100_nm_grains_W_per_m_K": 8.1, "lattice_thermal_diffusivity_mm2_per_s": 22, "isochoric_heat_capacity_MJ_per_m3_K": 1.44, "heat_carriers": {"median_free_path_nm": 640, "median_speed_km_per_s": 2.3, "median_lifetime_ps": 300, "percent_of_heat_capacity_that_carries_half_the_heat": 0.79}, "frequency_below_which_heat_is_carried_cm-1": {"50%": 37, "90%": 73}, "percent_of_heat_by_frequency_cm-1": {"0 to 20": 7, "20 to 30": 18, "30 to 40": 31, "40 to 50": 19, "50 to 60": 10, "60 to 70": 4, "70 to 80": 3, "80 to 90": 2, "90 to 100": 2, "over 100": 5}, "percent_of_heat_by_branch": {"1": 24, "2": 33, "3": 26, "4": 5, "5": 10, "6": 1, "7 to 12": 0}, "modes_that_carry_the_most_heat": [{"branch": 3, "at": "q = (1/19, 0, 0)", "equivalent_wavevectors": 6, "frequency_cm-1": 22, "speed_km_per_s": 4.7, "lifetime_ps": 510, "percent_of_heat": 4.2}, {"branch": 3, "at": "q = (1/19, 0, 1/3)", "equivalent_wavevectors": 6, "frequency_cm-1": 31, "speed_km_per_s": 4.3, "lifetime_ps": 610, "percent_of_heat": 4.1}, {"branch": 3, "at": "q = (1/19, 1/19, 0)", "equivalent_wavevectors": 6, "frequency_cm-1": 37, "speed_km_per_s": 4.2, "lifetime_ps": 650, "percent_of_heat": 3.5}, {"branch": 3, "at": "q = (0, 1/19, 1/3)", "equivalent_wavevectors": 6, "frequency_cm-1": 33, "speed_km_per_s": 4.4, "lifetime_ps": 430, "percent_of_heat": 3.1}, {"branch": 3, "at": "q = (1/19, 1/19, 1/3)", "equivalent_wavevectors": 12, "frequency_cm-1": 43, "speed_km_per_s": 4.2, "lifetime_ps": 280, "percent_of_heat": 2.7}, {"branch": 3, "at": "q = (0, 0, 1/3)", "equivalent_wavevectors": 2, "frequency_cm-1": 26, "speed_km_per_s": 4.9, "lifetime_ps": 690, "percent_of_heat": 2.6}, {"branch": 3, "at": "q = (2/19, 0, 0)", "equivalent_wavevectors": 6, "frequency_cm-1": 44, "speed_km_per_s": 4.4, "lifetime_ps": 350, "percent_of_heat": 1.9}, {"branch": 2, "at": "q = (1/19, 0, 0)", "equivalent_wavevectors": 6, "frequency_cm-1": 12, "speed_km_per_s": 2.5, "lifetime_ps": 800, "percent_of_heat": 1.9}], "heat_capacity_weighted_anharmonic_linewidth_percent_of_frequency": 0.76, "cubic_forces_at_classical_thermal_displacements_percent_of_harmonic": 18, "four_phonon_percent_of_heat_carrying_phonons_scattering": 32, "tunnelling_percent_of_conductivity": 0}, "structure": {"cell": {"a": 4.23, "c": 20.728}, "sites": [["In", "3a", 0, 0, 0], ["In", "3a", 0, 0, 0.4955], ["As", "3a", 0, 0, 0.6224], ["P", "3a", 0, 0, 0.1231]], "relaxed_in": "r²SCAN+rVV10", "starting_structure": "a calculated one from the Alexandria database"}, "ground_state": {"method": "r²SCAN+rVV10", "program": "dft", "energy_above_hull_meV_per_atom": 6, "magnetic_order": "none"}, "notes_on_the_results": {"notes": ["The conductivity would be 58% higher without four-phonon scattering, and unchanged in the relaxation-time approximation.", "Our own correction for the longest sound waves, which phono3py's mesh samples poorly, gives 10% of the conductivity.", "A separate calculation of its harmonic spectrum, by frozen waves, found no imaginary mode at its own wavevectors.", "The remaining notes are on the crystal's structure and ground state.", "At its size, the gap in r²SCAN+rVV10 is typically 20 to 40% too narrow, by our tests, and can be under half the real one."]}, "run_times": {"this_property": ["Drawing of randomly displaced supercells: 1 s on 4 vCPUs (AMD EPYC).", "r²SCAN+rVV10 single point, 62 runs: from 7 s (20 atoms, 18 k-points) to 18 s (32 atoms, 24 k-points) on 16 vCPUs (AMD EPYC), summing to 11 min.", "r²SCAN+rVV10 single point, 92 runs: from 8 s (16 atoms, 2×2×2 k-mesh) to 28 s (24 atoms, 12 k-points) on 4 vCPUs (AMD EPYC), summing to 29 min.", "r²SCAN DFPT permittivity and Born charges with their ground state (4 atoms, 392 k-points, 392-point k-mesh for the density and further k-points of its own for the field's response): 36 s on 16 vCPUs (AMD EPYC).", "phono3py and FourPhonon, phonon Boltzmann transport with three-phonon scattering and randomly sampled four-phonon processes, after a fit of force constants to given forces (4 atoms, 3,249 three-phonon q-points): 2.5 min on 16 vCPUs (AMD EPYC).", "Together these used 5.7 vCPU-hours."]}}